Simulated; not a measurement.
{"formula": "SeO2", "space_group": "P2_12_12_1", "property": "Seebeck coefficient against doping and temperature", "of": {"carriers": "holes"}, "method": {"name": "Boltzmann equation at a constant relaxation time, on r²SCAN's bands with spin–orbit coupling and without rVV10", "program": "The DFT code and BoltzTraP2 26.3.1", "known_error": "In our only tests with gaps over 1 eV in r²SCAN, on three oxides and TiCoSb, whose gaps reach 2.2 eV, it fell short of all 14 measured coefficients, typically by a third. Our checks add no k-points between the lines that a note describes, so a value can occasionally be off by several times what they show, above all where many bands cross near an edge, as in a supercell."}, "notes": ["Each mass is that of one parabolic band with as many holes and the same conductivity or Seebeck coefficient.", "The values without an axis are for grains of all orientations side by side.", "While one sign of carrier conducts, the coefficient depends on how the relaxation time changes with energy, and not on its length. The second set of values has scattering in proportion to the density of states, which in doped crystals missed measurements by more, nearly always falling short, and sometimes had the wrong sign.", "Doping only moves the Fermi level in the static crystal's bands, which is crude at 10²¹ per cm³. Phonon drag and polarons are left out, and whether the crystal can be so doped or so heated isn't calculated.", "The remaining notes are on the crystal's structure and ground state.", "The gap in r²SCAN+rVV10 is typically 20 to 30% too narrow, by our tests."], "caution": "Some of these results are doubtful; see the notes after them.", "values": {"net_doping_per_cm3": [1e+18, 1e+19, 1e+20, 1e+21], "seebeck_coefficient_microvolt_per_K": {"300 K": [835, 637, 439, 241], "600 K": [874, 676, 477, 277], "900 K": [886, 687, 488, 288]}, "seebeck_coefficient_with_scattering_by_density_of_states_microvolt_per_K": {"300 K": [816, 618, 421, 234], "600 K": [873, 674, 476, 277], "900 K": [889, 691, 492, 292]}, "seebeck_coefficient_by_axis_microvolt_per_K": {"a": {"300 K": [804, 605, 407, 212], "600 K": [856, 657, 459, 260], "900 K": [874, 675, 476, 276]}, "b": {"300 K": [824, 626, 428, 234], "600 K": [877, 679, 480, 281], "900 K": [893, 695, 496, 296]}, "c": {"300 K": [847, 648, 450, 250], "600 K": [878, 679, 481, 280], "900 K": [886, 688, 489, 288]}}, "conductivity_over_relaxation_time_1e18_per_ohm_m_s": {"300 K": [0.005, 0.05, 0.5, 5.0], "600 K": [0.0051, 0.051, 0.51, 5.1], "900 K": [0.0046, 0.046, 0.46, 4.6]}, "conductivity_over_relaxation_time_by_axis_1e18_per_ohm_m_s": {"a": {"300 K": [0.0028, 0.028, 0.28, 2.7], "600 K": [0.0024, 0.024, 0.23, 2.3], "900 K": [0.002, 0.02, 0.2, 2.0]}, "b": {"300 K": [0.0021, 0.021, 0.21, 2.0], "600 K": [0.0021, 0.021, 0.21, 2.1], "900 K": [0.0019, 0.019, 0.19, 1.9]}, "c": {"300 K": [0.01, 0.1, 1.0, 10], "600 K": [0.011, 0.11, 1.1, 11], "900 K": [0.01, 0.1, 1.0, 9.9]}}, "fermi_level_below_the_valence_band_top_eV": {"300 K": [-0.18, -0.12, -0.06, 0.0], "600 K": [-0.41, -0.29, -0.17, -0.05], "900 K": [-0.66, -0.48, -0.3, -0.11]}, "conductivity_mass_in_electron_masses": {"300 K": [5.7, 5.7, 5.7, 5.6], "600 K": [5.6, 5.6, 5.6, 5.5], "900 K": [6.1, 6.1, 6.1, 6.1]}, "seebeck_mass_in_electron_masses": {"300 K": [14, 14, 14, 14], "600 K": [9.5, 9.5, 9.5, 9.1], "900 K": [6.9, 6.9, 6.9, 6.6]}, "highest_power_factor_over_relaxation_time_1e10_W_per_m_K2_s": {"300 K": 29, "600 K": 39, "900 K": 38}, "doping_at_that_power_factor_per_cm3": {"300 K": 1e+21, "600 K": 1e+21, "900 K": 1e+21}, "seebeck_coefficient_at_that_power_factor_microvolt_per_K": {"300 K": 241, "600 K": 277, "900 K": 288}, "gap_of_these_bands_eV": 3.77}, "structure": {"cell": {"a": 4.285, "b": 4.993, "c": 8.026}, "sites": [["Se", "4a", 0.1718, 0.0676, 0.4024], ["O", "4a", 0.1959, 0.1971, 0.2174], ["O", "4a", 0.2203, 0.6386, 0.0334]], "relaxed_in": "r²SCAN+rVV10", "starting_structure": "a calculated one from the Alexandria database"}, "ground_state": {"method": "r²SCAN+rVV10", "program": "dft", "energy_above_hull_meV_per_atom": 20, "magnetic_order": "none"}, "notes_on_the_results": {"notes": ["The holes are so heavy that they may hop rather than move in bands, which the calculation assumes.", "The bands have a gap of 3.77 eV, against a gap of 3.82 eV without spin–orbit coupling.", "Within 0.3 eV of their top, the valence bands have maxima at a point near k = (0.21, 0, 0) (2 valleys), at the zone-boundary point k = (0, 0.5, 0) (one valley, 0.03 eV lower), at the zone-boundary point k = (0, 0, 0.5) (one valley, 0.07 eV lower) and at a point near k = (0.5, 0.25, 0) (2 valleys, in one spin–orbit branch, 0.10 eV lower). Here k is in the reciprocal axes of the conventional cell. Valleys with a barrier of under 15 meV between them count as one. Where the coupling parts the spins, a valley that is named for a point may lie beside it. Where two bands cross, the interpolation can make the crossing look like a valley.", "The sums count the calculated bands' states within 1.2 eV of the band edges, with BoltzTraP2's limit on the Fermi function's argument (fd._FD_XMAX) set to 60. For the second set, our script finds the mean squared velocity at each energy in bins of 0.005 meV, on up to eight randomly shifted k-meshes.", "BoltzTraP2 interpolated the bands from 720 k-points that symmetry leaves distinct, and misses further points near the edges by about 1 meV. The crystal's lattice planes lie up to 8.0 Å apart, so each k-point near a band edge was put on a line of 16 across the zone, at right angles to those planes. As a check, the sums were repeated with lines of half as many, and with a Fourier series that is smoother from one line to the next, each time with other random shifts. That changes the given tables of Seebeck coefficients and conductivities by 2% or less, with a coefficient's size taken as at least 86 μV/K and at most 500.", "The highest power factor is sought among the dopings of 10¹⁷ to 10²¹ per cm³ that give the coefficient the carriers' own sign, and leave the Fermi level within 0.5 eV of the gap. At 300, 600 and 900 K it is still rising at one of those limits.", "The remaining notes are on the crystal's structure and ground state.", "The crystal lies 20 meV per atom above another structure of this formula, a measured one (COD 9008418) in space group P4_2/mbc."]}, "run_times": {"this_property": ["r²SCAN single point, 2 runs (12 atoms): 10 s (72 k-points) and 19 s (224 k-points) on 4 vCPUs (AMD EPYC).", "r²SCAN single point with band energies, 4 runs (12 atoms, 72 k-points): from 9 s (bands at 10 k-points) to 33 s (bands at 89 k-points) on 4 vCPUs (AMD EPYC), summing to 75 s.", "r²SCAN+SOC single point with band energies, 3 runs (12 atoms, 72 k-points): from 13 s (bands at 21 k-points) to 2.0 min (bands at 219 k-points) on 16 vCPUs, summing to 2.5 min.", "r²SCAN+SOC single point with band energies, 2 runs (12 atoms, 72 k-points, bands at 235 k-points): 63 to 64 s each on 16 vCPUs (Intel Xeon).", "BoltzTraP2, band interpolation and Boltzmann transport, 3 runs (12 atoms, 24 bands): from 31 s to 55 s (both of those: 720 irreducible k-points) on 4 vCPUs, summing to 2.0 min.", "BoltzTraP2, band interpolation and search for valleys (12 atoms, 24 bands, 256 irreducible k-points): 4 s on 4 vCPUs (AMD EPYC).", "Together these used 89 vCPU-minutes."]}}